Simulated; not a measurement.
{"formula": "LiY3Tl4", "space_group": "R-3m", "property": "electric field gradients and quadrupole couplings", "method": {"name": "r²SCAN", "program": "dft", "known_error": "In our tests on 74 crystals, 83 quadrupole couplings of various elements lay typically 10% from the measured ones, and within 25% four times in five, though small ones can be far off."}, "notes": ["The gradients are for atoms at rest. Vzz is the tensor's principal value of largest size. A coupling is the size of eQVzz/h, for the isotope's tabulated quadrupole moment Q (Stone, IAEA, INDC(NDS)-0833, 2021). A site's number counts its element's sites in the structure's order.", "Spin–orbit coupling is left out, which can move the gradients at and beside Tl. In our tests it moved some heavy elements' by next to nothing, and Bi's in Bi₂Se₃ by over half.", "We haven't compared a gradient at Tl1 and Tl2 with measurement, so the known error doesn't cover it."], "structure": {"cell": {"a": 5.213, "c": 26.364}, "sites": [["Li", "3a", 0, 0, 0], ["Y", "3b", 0, 0, 0.5], ["Y", "6c", 0, 0, 0.2557], ["Tl", "6c", 0, 0, 0.1234], ["Tl", "6c", 0, 0, 0.3738]], "relaxed_in": "r²SCAN", "starting_structure": "a calculated one from the Alexandria database"}, "values": {"sites": {"Li": {"Vzz_1e21_V_per_m2": 0.05, "asymmetry": 0.0, "Vzz_axis": "along c (towards a neighbouring Tl)", "isotope": "7Li", "quadrupole_coupling_size_MHz": 0.051, "highest_NQR_line_MHz": 0.025}, "Y1": {"Vzz_1e21_V_per_m2": -2.27, "asymmetry": 0.0}, "Y2": {"Vzz_1e21_V_per_m2": 0.13, "asymmetry": 0.0}, "Tl1": {"Vzz_1e21_V_per_m2": 20.8, "asymmetry": 0.0}, "Tl2": {"Vzz_1e21_V_per_m2": -10.4, "asymmetry": 0.0}}}, "ground_state": {"method": "r²SCAN", "program": "dft", "energy_above_hull_meV_per_atom": 8, "magnetic_order": "none"}, "notes_on_the_results": {"notes": ["At Y1, Y2, Tl1 and Tl2, a coarser mesh of k-points may change the gradient by up to a quarter, or by 0.04 × 10²¹ V/m² where it is small."]}, "run_times": {"this_property": ["r²SCAN single point with electric field gradients (8 atoms, 2,048 k-points): 16 s on 16 vCPUs (Intel Xeon).", "r²SCAN single point with electric field gradients (8 atoms, 864 k-points): 26 s on 4 vCPUs (Intel Xeon).", "Together these used 6.0 vCPU-minutes."]}}